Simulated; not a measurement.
{"formula": "HfRh2P2", "space_group": "P-3m1", "property": "electric field gradients and quadrupole couplings", "method": {"name": "r²SCAN", "program": "dft", "known_error": "In our tests on 74 crystals, 83 quadrupole couplings of various elements lay typically 10% from the measured ones, and within 25% four times in five, though small ones can be far off."}, "notes": ["The gradients are for atoms at rest. Vzz is the tensor's principal value of largest size. A coupling is the size of eQVzz/h, for the isotope's tabulated quadrupole moment Q (Stone, IAEA, INDC(NDS)-0833, 2021).", "Spin–orbit coupling is left out, which can move the gradients at and beside Hf. In our tests it moved some heavy elements' by next to nothing, and Bi's in Bi₂Se₃ by over half."], "caution": "Some of these results are doubtful; see the notes after them.", "structure": {"cell": {"a": 3.85, "c": 6.046}, "sites": [["Hf", "1a", 0, 0, 0], ["Rh", "2d", "1/3", "2/3", 0.3523], ["P", "2d", "1/3", "2/3", 0.7484]], "relaxed_in": "r²SCAN", "starting_structure": "a calculated one from the Alexandria database"}, "values": {"sites": {"Hf": {"Vzz_1e21_V_per_m2": 0.83, "asymmetry": 0.0, "Vzz_axis": "along c", "isotope": "177Hf", "quadrupole_coupling_size_MHz": 67.6, "highest_NQR_line_MHz": 14.5}, "Rh": {"Vzz_1e21_V_per_m2": 3.86, "asymmetry": 0.0}, "P": {"Vzz_1e21_V_per_m2": 0.04}}}, "ground_state": {"method": "r²SCAN", "program": "dft", "energy_above_hull_meV_per_atom": 50, "magnetic_order": "none"}, "notes_on_the_results": {"notes": ["At Rh and P, a coarser mesh of k-points may change the gradient by up to a quarter, or by 0.04 × 10²¹ V/m² where it is small.", "At P the asymmetry comes out as 0.00. Only Vzz is given as a value, and it shows only that the gradient is near zero, since in a metal so small a one may be mostly the k-mesh's noise."]}, "run_times": {"this_property": ["r²SCAN single point with electric field gradients (5 atoms, 6,048 k-points): 13 s on 16 vCPUs (AMD EPYC).", "r²SCAN single point with electric field gradients (5 atoms, 3,087 k-points): 20 s on 4 vCPUs (AMD EPYC).", "Together these used 4.8 vCPU-minutes."]}}